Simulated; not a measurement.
{"formula": "C26H30N4O9", "space_group": "C2", "property": "spin–orbit splittings at the band edges", "method": {"name": "r²SCAN with spin–orbit coupling", "program": "dft", "known_error": "In our tests on 11 semiconductors with no atom heavier than tellurium, r²SCAN's split-off energies were typically 5% under the measured ones (in Carrier and Wei, arXiv:cond-mat/0403409), while its gaps are usually too narrow, and its spin splittings have had only one test against measurement (Sakano et al., arXiv:1205.3005)."}, "notes": ["The bands, and so the gap, were made self-consistent with spin–orbit coupling, with no atom moved.", "Coordinates of k are in the reciprocal axes of the conventional cell.", "The remaining notes are on the crystal's structure and ground state.", "In a crystal of molecules, the gap in r²SCAN+rVV10 was typically 35 to 45% narrower than by G₀W₀ in our tests."], "structure": {"cell": {"a": 25.407, "b": 5.057, "c": 9.843, "beta": 101.3}, "sites": [["C", "4c", 0.0282, 0, 0.7493], ["C", "4c", 0.0448, 0.1706, 0.4258], ["C", "4c", 0.0492, 0.2973, 0.5684], ["C", "4c", 0.0787, 0.3164, 0.3394], ["C", "4c", 0.0867, 1.0149, 0.8217], ["C", "4c", 0.0953, 0.0753, 0.971], ["C", "4c", 0.1267, 0.857, 0.7616], ["C", "4c", 0.1382, 0.7796, 0.1612], ["C", "4c", 0.1435, 0.9858, 0.0703], ["C", "4c", 0.182, 0.6948, 0.258], ["C", "4c", 0.1933, 0.1074, 0.077], ["C", "4c", 0.231, 0.8206, 0.2633], ["C", "4c", 0.2373, 0.0261, 0.1743], ["H", "4c", 0.0048, 0.5833, 0.9259], ["H", "4c", 0.04, 0.5088, 0.5588], ["H", "4c", 0.0583, -0.0354, 0.4395], ["H", "4c", 0.069, 0.527, 0.3355], ["H", "4c", 0.0593, 0.1056, 0.0136], ["H", "4c", 0.071, 0.2408, 0.2339], ["H", "4c", 0.0903, 0.2817, 0.6247], ["H", "4c", 0.0992, 0.688, 0.1553], ["H", "4c", 0.1211, 0.6467, 0.7783], ["H", "4c", 0.1209, 0.2884, 0.386], ["H", "4c", 0.1236, 0.8917, 0.6508], ["H", "4c", 0.167, 0.9137, 0.8137], ["H", "4c", 0.1791, 0.5371, 0.3301], ["H", "4c", 0.1969, 0.2685, 0.0068], ["H", "4c", 0.2238, 0.6186, 0.817], ["O", "2a", 0, 0.4639, 0], ["O", "4c", 0.0032, 0.8464, 0.2104], ["O", "4c", 0.1031, 0.2748, 0.873], ["O", "4c", 0.1817, 0.3703, 0.6199], ["O", "4c", 0.2267, 0.0355, 0.5665], ["N", "4c", 0.0124, 0.1656, 0.642], ["N", "4c", 0.2228, 0.2363, 0.6336]], "relaxed_in": "r²SCAN+rVV10", "starting_structure": "a measured one from the Crystallography Open Database"}, "values": {"r²SCAN_gap_without_the_coupling_eV": 2.68, "r²SCAN_gap_with_the_coupling_eV": 2.68, "valence_top_at": "near k = (0.5, 0.5, −0.42)", "conduction_bottom_at": "near k = (0.92, 0.42, 0)", "valence_spin_splitting_meV": 1, "valence_spin_splitting_coefficient_α_eV_Å": "under 0.05", "conduction_spin_splitting_meV": 0}, "ground_state": {"method": "r²SCAN+rVV10", "program": "dft", "energy_above_hull_meV_per_atom": 307, "magnetic_order": "none"}, "notes_on_the_results": {"notes": ["Without the coupling, neither edge is a threefold level that lies clear of the other bands, so no split-off energy is given.", "Spins at the valence edge: the band's two branches lie within 1 meV of each other. Near the zone-boundary point k = (0.5, 0.5, −0.5) they have no splitting that is linear in k, or one with a coefficient under 0.05 eV Å. The fit gives about 0.006, which is too small to be resolved here.", "Spins at the conduction edge: the band's two branches lie within 1 meV of each other. The edge lies 0.148 Å⁻¹ from the zone-boundary point k = (0.5, 0.5, 0), where time reversal makes them meet, and 18 meV lower than the band there. That is more than the splitting, so the edge has been moved by something else, and no linear coefficient describes it.", "The remaining notes are on the crystal's structure and ground state.", "Its volume ends 8% smaller and its cell's b ends 8% shorter than in the measured structure from which it began. The calculation leaves out thermal and zero-point expansion."]}, "run_times": {"this_property": ["r²SCAN single point, 2 runs (69 atoms): 19 s (80 k-points) and 20 s (25 k-points) on 16 vCPUs.", "r²SCAN single point with band energies, 3 runs (69 atoms, 25 k-points): from 18 s (bands at 30 k-points) to 75 s (bands at 61 k-points) on 16 vCPUs, summing to 1.9 min.", "r²SCAN+SOC single point with band energies (69 atoms, 25 k-points, with a search for the band edges over many further k-points): 89 s on 16 vCPUs (AMD EPYC).", "Together these used 65 vCPU-minutes."]}}